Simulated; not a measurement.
{"material": "amorphous SiO₂/largely crystalline HfO₂ with an oxide layer of 75% Na and 25% Ti", "family": "dipole layers between amorphous silica and largely crystalline hafnia", "design": {"dopant": "Ti", "codopant": "Na", "share": 75}, "added_cations_1e14_per_cm2": {"Na": 5.44, "Ti": 1.81}, "method": "Learned potentials made this structure. NEP89 quenched the two films, and PET-MAD relaxed them, and then, with every mass set to 25 u, melted the middle of the stack at 5000 K, held it at 3200 K for 4.5 ps, cooled it to 1400 K in 9 ps and then to 100 K, and relaxed it. r²SCAN at 500 eV (PAW, Γ point, dipole correction) then relaxed it for up to 12 steps, towards 0.12 eV/Å. Atoms tagged 0 stayed where the potentials put them, and those tagged 2 moved as one body. The undoped stacks' and crystalline oxides' values were calculated beforehand in the DFT code, with the same PAW files. A threshold shift is the vacuum step of a blank, which is the same stack with a layer of HfO₂, less this stack's.", "check_against_measurements": "This method missed its check: for six elements, differences between mean shifts were 0.32 V off, where 0.25 was allowed and predicting no change gives 0.44. That supports a large change's direction, and not its size. The other quantities are unchecked. No measured shift was compared for Na. Measured with Ti alone, in other stacks: about +0.25 V for 1 nm of its oxide (Maeng et al., Applied Physics Letters 96, 082905, 2010).", "limits": "There is no silicon channel, gate metal or fixed charge, and the layer was put at the interface by hand. The potentials have no explicit long-range electrostatics. PET-MAD's energies favour large dipoles more than r²SCAN's do, so it probably exaggerates differences between layers. The slab's free faces can set its gap. The melt's height is fixed by an assumed volume for each oxide, which the added thickness mostly repeats.", "note": "This is one small glass. Its step scatters from glass to glass by 0.6 to 1.2 V, depending on the layer, so only the mean of many is a prediction. A state's shares are as the DFT code divides it among the atoms, and another division would give other shares.", "zero_of_the_shifts": "The blank only adds HfO₂ to HfO₂, which should shift nothing, yet its vacuum step lies 0.26 ± 0.05 V from that of the stack with no layer, for an unknown cause. So the zero of these shifts is unsure by about that much, and those from the blank were mostly more negative than the measured ones.", "threshold_shift_of_all_cells_V": {"mean": -1.309, "standard_error": 0.075, "cells": 128, "mean_from_the_stack_with_no_layer": -1.045}, "r2SCAN": {"vacuum_step_hafnia_less_silica_eV": -2.878, "slab_gap_eV": 2.151, "highest_filled_state_shares": {"O": 0.94, "Si": 0.05, "Hf": 0.0, "Na": 0.01, "Ti": 0.0}, "lowest_empty_state_shares": {"O": 0.39, "Si": 0.0, "Hf": 0.59, "Na": 0.0, "Ti": 0.02}, "threshold_shift_V": 1.049, "largest_force_left_eV_per_angstrom": 0.065, "dopants": {"Na": {"effective_coordination_number": 3.43, "oxygen_bond_angstrom": 2.293, "share_of_its_oxygens_on_Si": 0.67, "share_of_its_oxygens_on_Hf": 0.29}, "Ti": {"effective_coordination_number": 3.82, "oxygen_bond_angstrom": 1.821, "share_of_its_oxygens_on_Si": 0.38, "share_of_its_oxygens_on_Hf": 0.5}}, "Si_O_Si_bridges": 43, "oxygens_on_one_Si": 10, "O_O_bonds": 0}, "structure_from_the_learned_potentials": {"cell_angstrom": [10.5, 10.5, 28.0], "elements": "O O Si O O Si O O O O Si Si O Si O O Si Si Si O Si O O O Si Si O O O O Si Si O O O O Si O O O O O Si O Si Si O Si O O O O Si O O O O O O O O Si O Si Si Si O O Si O O O O O Hf O O O O O O Hf Hf Hf Hf O Hf Hf O O O O O O O Hf O Hf O O O O O O Hf O Hf Hf O O Hf O Hf O O O O O Hf Hf Hf O O Hf O O O Hf O O O Hf Hf O O Hf O O O O Hf Hf O O O Na O Ti O Ti O O Na Na Na Na Na O O", "tags": "100111001101111001110010100101000110100000010100001100010110011111110101211221212111122111112222212112211222112221221111111122221112212212112222111111111111111", "positions_angstrom": [[10.026, 5.174, 10.532], [4.109, 6.675, 7.197], [1.584, 4.051, 7.72], [9.432, 10.141, 11.676], [7.422, 5.85, 10.835], [0.548, 3.906, 10.573], [2.352, 7.379, 5.444], [8.678, 5.124, 7.337], [1.857, 1.418, 9.151], [8.357, 3.495, 9.31], [1.629, 8.667, 6.164], [8.959, 6.043, 11.383], [0.819, 8.598, 12.681], [2.075, 8.596, 9.365], [6.725, 9.58, 11.906], [1.655, 8.47, 7.791], [7.398, 9.168, 8.253], [3.582, 6.921, 11.382], [7.875, 10.254, 11.121], [3.619, 3.474, 11.501], [3.836, 0.393, 6.022], [2.869, 3.189, 7.252], [2.908, 3.952, 14.01], [0.127, 3.354, 7.556], [2.658, 4.282, 12.464], [7.943, 5.652, 5.973], [7.91, 9.407, 5.153], [0.67, 9.05, 10.047], [6.96, 10.434, 7.333], [2.664, 7.257, 10.051], [5.672, 6.67, 7.617], [6.789, 10.482, 5.712], [5.194, 10.15, 5.472], [3.236, 9.704, 9.607], [4.103, 8.058, 12.302], [5.534, 3.272, 6.378], [10.366, 8.79, 11.462], [0.074, 8.82, 5.676], [6.182, 8.06, 8.312], [6.534, 6.389, 6.286], [7.602, 4.289, 5.101], [2.514, 9.981, 5.77], [3.943, 3.288, 6.023], [4.449, 1.411, 10.085], [9.007, 8.393, 5.879], [5.428, 1.207, 14.024], [3.984, 0.674, 7.628], [2.973, 6.073, 6.191], [8.116, 2.613, 7.004], [3.692, 1.853, 5.268], [10.159, 2.518, 10.605], [1.594, 4.218, 9.369], [9.042, 3.619, 7.852], [3.614, 4.779, 5.369], [7.008, 1.477, 5.068], [4.858, 6.004, 10.886], [8.846, 6.849, 5.326], [2.671, 5.876, 12.272], [8.114, 3.462, 12.101], [8.65, 8.45, 7.477], [5.913, 5.393, 8.585], [3.27, 0.786, 9.086], [7.724, 1.335, 10.729], [8.519, 2.718, 10.739], [4.87, 2.55, 11.14], [6.061, 5.199, 10.2], [9.294, 7.596, 11.16], [5.942, 3.602, 10.524], [7.038, 2.917, 5.838], [8.023, 9.633, 9.61], [1.665, 5.462, 6.942], [5.274, 1.761, 12.507], [0.469, 6.124, 22.926], [0.728, 5.678, 15.505], [10.481, 2.826, 17.756], [8.109, 7.865, 20.917], [5.388, 0.87, 21.112], [9.206, 4.42, 17.305], [8.153, 2.613, 22.871], [1.568, 2.461, 18.935], [0.463, 2.624, 22.931], [0.076, 9.492, 17.022], [2.953, 8.058, 18.616], [7.865, 4.621, 18.807], [2.025, 4.176, 15.711], [0.462, 9.626, 22.932], [6.861, 4.364, 22.499], [7.986, 7.938, 18.801], [7.015, 1.3, 17.166], [9.186, 7.872, 17.095], [0.999, 2.595, 16.06], [3.659, 6.147, 19.132], [8.109, 4.362, 20.913], [8.153, 9.61, 22.877], [5.388, 4.369, 21.109], [1.611, 7.875, 22.503], [0.138, 0.872, 21.115], [8.099, 0.632, 18.821], [2.859, 7.881, 20.916], [1.579, 9.947, 18.394], [3.851, 8.428, 16.845], [8.109, 0.861, 20.919], [5.388, 7.872, 21.111], [6.353, 3.816, 17.88], [8.285, 1.072, 15.505], [0.136, 7.874, 21.116], [4.273, 2.62, 21.398], [6.859, 7.865, 22.502], [5.299, 2.406, 15.127], [3.696, 4.008, 16.924], [1.609, 0.874, 22.506], [8.158, 6.109, 22.872], [9.524, 2.619, 21.4], [4.178, 2.58, 19.183], [5.712, 2.618, 22.926], [2.904, 9.626, 22.876], [1.204, 7.594, 17.72], [6.879, 0.556, 14.272], [2.945, 4.253, 18.822], [10.369, 6.181, 17.252], [5.239, 2.43, 17.07], [8.979, 2.651, 19.267], [1.254, 4.707, 17.865], [2.853, 0.832, 18.868], [2.86, 4.372, 20.913], [2.91, 6.124, 22.867], [2.907, 2.627, 22.874], [9.526, 6.118, 21.4], [3.817, 0.85, 17.051], [9.157, 5.747, 12.976], [9.654, 0.942, 17.438], [9.522, 9.621, 21.403], [6.858, 0.864, 22.503], [6.895, 9.56, 18.691], [5.716, 6.118, 22.923], [4.276, 6.121, 21.394], [9.384, 6.169, 19.258], [0.138, 4.369, 21.115], [3.99, 9.66, 19.35], [9.414, 9.584, 19.217], [1.614, 4.372, 22.501], [4.272, 9.622, 21.401], [5.711, 9.617, 22.929], [2.859, 0.878, 20.919], [6.895, 6.346, 18.404], [10.39, 0.576, 9.284], [4.27, 0.078, 14.355], [3.425, 9.902, 15.858], [8.872, 2.803, 14.855], [8.262, 4.253, 13.775], [6.909, 4.994, 14.472], [1.16, 3.841, 12.074], [0.605, 10.483, 13.73], [6.288, 7.555, 12.602], [5.84, 5.641, 16.377], [0.779, 6.631, 13.472], [4.57, 10.0, 11.593], [9.536, 10.067, 15.363], [1.662, 9.776, 15.708]]}, "structure_after_r2SCAN": {"cell_angstrom": [10.5, 10.5, 28.0], "elements": "O O Si O O Si O O O O Si Si O Si O O Si Si Si O Si O O O Si Si O O O O Si Si O O O O Si O O O O O Si O Si Si O Si O O O O Si O O O O O O O O Si O Si Si Si O O Si O O O O O Hf O O O O O O Hf Hf Hf Hf O Hf Hf O O O O O O O Hf O Hf O O O O O O Hf O Hf Hf O O Hf O Hf O O O O O Hf Hf Hf O O Hf O O O Hf O O O Hf Hf O O Hf O O O O Hf Hf O O O Na O Ti O Ti O O Na Na Na Na Na O O", "tags": "100111001101111001110010100101000110100000010100001100010110011111110101211221212111122111112222212112211222112221221111111122221112212212112222111111111111111", "positions_angstrom": [[10.107, 5.183, 10.541], [4.109, 6.675, 7.197], [1.584, 4.051, 7.72], [9.513, 10.181, 11.601], [7.504, 5.889, 10.79], [0.614, 3.902, 10.582], [2.352, 7.379, 5.444], [8.678, 5.124, 7.337], [1.982, 1.461, 9.318], [8.396, 3.512, 9.328], [1.629, 8.667, 6.164], [9.04, 6.104, 11.317], [0.846, 8.624, 12.686], [2.159, 8.61, 9.338], [6.847, 9.645, 12.063], [1.655, 8.47, 7.791], [7.398, 9.168, 8.253], [3.652, 6.954, 11.349], [7.928, 10.284, 11.149], [3.704, 3.449, 11.502], [3.836, 0.393, 6.022], [2.869, 3.189, 7.252], [3.058, 4.063, 13.992], [0.127, 3.354, 7.556], [2.75, 4.3, 12.432], [7.943, 5.652, 5.973], [7.91, 9.407, 5.153], [0.79, 9.098, 10.059], [6.96, 10.434, 7.333], [2.754, 7.259, 10.004], [5.672, 6.67, 7.617], [6.789, 10.482, 5.712], [5.194, 10.15, 5.472], [3.337, 9.698, 9.589], [4.136, 8.103, 12.279], [5.534, 3.272, 6.378], [10.44, 8.832, 11.433], [0.074, 8.82, 5.676], [6.182, 8.06, 8.312], [6.534, 6.389, 6.286], [7.602, 4.289, 5.101], [2.514, 9.981, 5.77], [3.943, 3.288, 6.023], [4.59, 1.394, 10.109], [9.007, 8.393, 5.879], [5.81, 1.426, 14.039], [3.984, 0.674, 7.628], [2.973, 6.073, 6.191], [8.116, 2.613, 7.004], [3.692, 1.853, 5.268], [10.197, 2.539, 10.634], [1.633, 4.221, 9.365], [9.042, 3.619, 7.852], [3.614, 4.779, 5.369], [7.008, 1.477, 5.068], [4.961, 6.051, 10.921], [8.846, 6.849, 5.326], [2.728, 5.888, 12.198], [8.19, 3.527, 12.131], [8.65, 8.45, 7.477], [5.913, 5.393, 8.585], [3.367, 0.792, 9.124], [7.77, 1.372, 10.78], [8.562, 2.756, 10.766], [4.988, 2.572, 11.133], [6.128, 5.234, 10.184], [9.385, 7.643, 11.06], [6.033, 3.646, 10.53], [7.038, 2.917, 5.838], [7.937, 9.635, 9.648], [1.665, 5.462, 6.942], [5.472, 1.865, 12.523], [0.89, 6.594, 23.001], [1.183, 6.108, 15.581], [10.916, 3.289, 17.857], [8.531, 8.335, 20.992], [5.81, 1.34, 21.187], [9.642, 4.884, 17.385], [8.575, 3.083, 22.946], [2.02, 2.92, 19.018], [0.885, 3.094, 23.006], [0.506, 9.943, 17.082], [3.385, 8.507, 18.715], [8.279, 5.07, 18.858], [2.444, 4.578, 15.734], [0.883, 10.097, 23.007], [7.283, 4.835, 22.574], [8.443, 8.382, 18.863], [7.42, 1.72, 17.214], [9.639, 8.316, 17.167], [1.389, 3.046, 16.165], [4.103, 6.6, 19.222], [8.531, 4.832, 20.988], [8.575, 10.08, 22.952], [5.81, 4.84, 21.184], [2.033, 8.345, 22.578], [0.56, 1.342, 21.19], [8.528, 1.091, 18.882], [3.28, 8.351, 20.991], [2.051, 10.428, 18.412], [4.292, 8.814, 16.963], [8.53, 1.332, 20.994], [5.81, 8.343, 21.186], [6.796, 4.255, 17.895], [8.671, 1.461, 15.554], [0.558, 8.344, 21.191], [4.695, 3.09, 21.473], [7.281, 8.335, 22.577], [5.663, 2.667, 15.11], [4.119, 4.429, 16.946], [2.031, 1.345, 22.581], [8.58, 6.579, 22.947], [9.946, 3.089, 21.475], [4.629, 3.042, 19.258], [6.134, 3.088, 23.001], [3.326, 10.096, 22.951], [1.641, 8.039, 17.847], [7.32, 0.914, 14.27], [3.402, 4.706, 18.871], [10.838, 6.623, 17.321], [5.669, 2.869, 17.039], [9.402, 3.116, 19.352], [1.687, 5.159, 17.969], [3.314, 1.301, 18.939], [3.281, 4.843, 20.988], [3.331, 6.595, 22.942], [3.328, 3.098, 22.95], [9.948, 6.589, 21.475], [4.257, 1.303, 17.118], [9.23, 5.873, 12.928], [10.073, 1.398, 17.511], [9.944, 10.092, 21.478], [7.28, 1.335, 22.578], [7.353, 10.006, 18.77], [6.137, 6.588, 22.998], [4.698, 6.592, 21.469], [9.809, 6.633, 19.344], [0.56, 4.84, 21.19], [4.423, 10.126, 19.436], [9.857, 10.055, 19.301], [2.035, 4.842, 22.576], [4.694, 10.092, 21.476], [6.133, 10.088, 23.004], [3.281, 1.349, 20.994], [7.328, 6.807, 18.47], [10.512, 0.634, 9.349], [4.729, 0.264, 14.486], [3.834, 10.292, 16.004], [9.14, 3.226, 14.932], [8.318, 4.446, 13.748], [6.993, 5.249, 14.462], [1.253, 3.831, 12.076], [0.936, 10.523, 13.698], [6.337, 7.562, 12.544], [6.23, 6.157, 16.433], [0.875, 6.651, 13.416], [4.715, 10.029, 11.593], [9.974, 10.498, 15.443], [2.083, 10.135, 15.753]]}, "run_times": ["melt and quench of 2 cells with the learned potential PET-MAD, 64 runs (159 atoms): 2,550 to 6,234 s each on 4 vCPUs (AMD EPYC, Intel Xeon).", "r²SCAN relaxation, 128 runs (159 atoms): 99 to 938 s each on 16 vCPUs (AMD EPYC, Intel Xeon).", "HSE06 single point, 4 runs (159 atoms): 542 to 815 s each on 16 vCPUs (AMD EPYC, Intel Xeon)."]}